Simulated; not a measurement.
{"formula": "Ca3SnH2", "space_group": "Cmcm", "property": "phonon spectrum", "method": {"name": "harmonic phonons by finite displacements in r²SCAN", "program": "The DFT code for the forces and phonopy 4.13 for the interpolation, with our own scripts for the force constants and sums", "known_error": "In our tests of r²SCAN on insulators without moments, the highest optical frequency at Γ, without any longitudinal shift, was typically 1.3% from the measured one (91 crystals) and the entropy at 298 K 1.2% (62), with nine in ten within about 6 and 4%, but one soft polar mode was 30% too low."}, "notes": ["The force constants are from frozen waves at 6 distinct wavevectors, on a superlattice that is at least 10 Å across.", "The LO–TO splitting is from Born charges and ε∞ found by perturbation theory with r²SCAN.", "The optical frequencies at Γ are without the shift of the longitudinal modes.", "The sums over the modes are given whether or not the crystal survives to each temperature, and leave out anharmonicity and thermal expansion.", "An instability between the calculated wavevectors could be missed, as could a weak one to a uniform strain.", "The Debye temperature is that of a Debye spectrum with the same mean frequency, and can lie far from the usual one, which rests on the sound waves.", "The dispersion's lines are in the reciprocal axes of the conventional cell, and run from Γ up to the wave that doubles the primitive cell. A point with * is interpolated, which is least sure for the lowest branches, and can make a real mode imaginary. At ζ = 0 the longitudinal modes have their shift for that direction.", "Wavevectors q are in the reciprocal axes of the conventional cell. After ≡ comes the shortest equivalent one.", "The values leave out spin–orbit coupling."], "caution": "The crystal's structure or ground state is in some doubt; see the notes after the results.", "values": {"has_imaginary_modes": false, "highest_frequency_cm-1": 1129, "optical_frequencies_at_gamma_cm-1": [51, 76, 84, 93, 95, 97, 120, 127, 134, 134, 142, 154, 168, 168, 169, 183, 188, 231, 233, 244, 256, 878, 883, 928, 938, 948, 962, 964, 965, 1024, 1070, 1103, 1124], "highest_longitudinal_frequency_at_gamma_cm-1": 1129, "frequencies_at_zone_boundary_cm-1": {"q = (1, 0, 0) ≡ (0, 1, 0)": [16, 73, 73, 75, 78, 80, 85, 89, 105, 118, 132, 156, 157, 157, 162, 174, 174, 180, 192, 198, 200, 226, 228, 231, 877, 879, 936, 937, 945, 960, 964, 1022, 1030, 1099, 1101, 1121], "q = (1/2, 1/2, 0)": [42, 48, 66, 72, 78, 81, 92, 95, 102, 114, 115, 141, 152, 160, 164, 167, 168, 176, 192, 195, 206, 227, 242, 250, 878, 880, 938, 940, 946, 962, 964, 1012, 1022, 1075, 1102, 1125], "q = (1, 0, 1/2)": [55, 55, 62, 62, 99, 99, 107, 107, 113, 113, 132, 132, 140, 140, 157, 157, 177, 177, 211, 211, 212, 212, 230, 230, 920, 920, 947, 947, 953, 953, 1030, 1030, 1034, 1034, 1064, 1064], "q = (1/2, 1/2, 1/2)": [60, 60, 76, 76, 82, 82, 107, 107, 110, 110, 121, 121, 145, 145, 150, 150, 171, 171, 189, 189, 235, 235, 243, 243, 918, 918, 938, 938, 955, 955, 1032, 1032, 1040, 1040, 1069, 1069], "q = (0, 0, 1/2)": [68, 68, 74, 74, 81, 81, 96, 96, 110, 110, 116, 116, 148, 148, 156, 156, 164, 164, 175, 175, 224, 224, 257, 257, 915, 915, 940, 940, 951, 951, 1037, 1037, 1043, 1043, 1071, 1071]}, "dispersion_cm-1": {"(ζ, 0, 0)": {"ζ = 0": [0, 0, 0, 51, 76, 84, 93, 97, 115, 127, 134, 134, 137, 142, 154, 168, 168, 169, 183, 188, 231, 233, 245, 256, 878, 883, 928, 938, 948, 962, 964, 1024, 1029, 1070, 1103, 1124], "ζ = 1/2*": [39, 63, 66, 67, 80, 89, 92, 93, 95, 106, 127, 140, 151, 152, 167, 169, 170, 171, 189, 194, 217, 228, 236, 250, 878, 880, 937, 938, 946, 962, 981, 991, 1022, 1080, 1102, 1124], "ζ = 1": [16, 73, 73, 75, 78, 80, 85, 89, 105, 118, 132, 156, 157, 157, 162, 174, 174, 180, 192, 198, 200, 226, 228, 231, 877, 879, 936, 937, 945, 960, 964, 1022, 1030, 1099, 1101, 1121]}, "(0, ζ, 0)": {"ζ = 0": [0, 0, 0, 51, 76, 84, 95, 97, 119, 126, 127, 134, 134, 142, 154, 168, 168, 169, 183, 188, 231, 235, 244, 256, 878, 883, 928, 938, 948, 962, 965, 1024, 1049, 1070, 1103, 1129], "ζ = 1/2*": [31, 46, 49, 55, 75, 81, 92, 94, 117, 119, 133, 134, 138, 158, 163, 171, 175, 176, 178, 190, 225, 229, 237, 246, 878, 881, 933, 937, 946, 961, 964, 1023, 1041, 1085, 1101, 1125], "ζ = 1": [16, 73, 73, 75, 78, 80, 85, 89, 105, 118, 132, 156, 157, 157, 162, 174, 174, 180, 192, 198, 200, 226, 228, 231, 877, 879, 936, 937, 945, 960, 964, 1022, 1030, 1099, 1101, 1121]}, "(0, 0, ζ)": {"ζ = 0": [0, 0, 0, 51, 76, 84, 93, 95, 97, 119, 134, 134, 142, 148, 154, 168, 168, 176, 183, 188, 231, 233, 244, 256, 883, 892, 928, 938, 948, 964, 965, 989, 1024, 1070, 1103, 1124], "ζ = 1/4*": [50, 55, 63, 72, 78, 81, 81, 89, 104, 113, 122, 137, 141, 146, 151, 163, 165, 168, 176, 201, 208, 238, 252, 255, 901, 912, 924, 942, 957, 958, 973, 1011, 1031, 1064, 1087, 1111], "ζ = 1/2": [68, 68, 74, 74, 81, 81, 96, 96, 110, 110, 116, 116, 148, 148, 156, 156, 164, 164, 175, 175, 224, 224, 257, 257, 915, 915, 940, 940, 951, 951, 1037, 1037, 1043, 1043, 1071, 1071]}}, "density_of_states": {"bin_width_cm-1": 100, "percent_of_modes": [21, 34, 12, 0, 0, 0, 0, 0, 3, 17, 12, 2]}, "mean_frequency_cm-1": 423, "mean_frequency_by_element_cm-1": {"Ca": 162, "Sn": 86, "H": 983}, "debye_temperature_of_the_mean_frequency_K": 811, "widest_gap_cm-1": 620, "branch_groups": [{"branches": 24, "range_cm-1": [0, 257], "kinetic_energy_percent": {"Ca": 75, "Sn": 25}}, {"branches": 12, "range_cm-1": [877, 1129], "kinetic_energy_percent": {"H": 99}}], "zero_point_energy_meV_per_atom": 78.7, "vibrational_free_energy_meV_per_atom": {"50 K": 78, "100 K": 75, "200 K": 60, "298 K": 37, "600 K": -67, "1000 K": -257}, "vibrational_entropy_J_per_K_mol_atoms": {"50 K": 3.2, "100 K": 9.5, "200 K": 19.1, "298 K": 25.7, "600 K": 39.5, "1000 K": 51.1}, "isochoric_heat_capacity_J_per_K_mol_atoms": {"50 K": 6.2, "100 K": 11.9, "200 K": 15.5, "298 K": 17.6, "600 K": 21.8, "1000 K": 23.6}, "isochoric_specific_heat_at_298_K_J_per_g_K": 0.437, "mean_on_site_force_constant_N_per_m": {"Ca": 78, "Sn": 59, "H": 58}, "rms_displacement_along_one_axis_at_298_K_Å": {"Ca": 0.12, "Sn": 0.11, "H": 0.152}, "rms_displacement_along_one_axis_at_0_K_Å": {"Ca": 0.057, "Sn": 0.043, "H": 0.134}, "rms_displacement_by_axis_at_298_K_Å": {"Ca": {"a": 0.124, "b": 0.131, "c": 0.104}, "Sn": {"a": 0.119, "b": 0.119, "c": 0.088}, "H": {"a": 0.151, "b": 0.158, "c": 0.148}}}, "structure": {"cell": {"a": 8.852, "b": 11.364, "c": 5.233}, "sites": [["Ca", "4c", 0, 0.1094, 0.25], ["Ca", "8g", 0.2027, 0.3891, 0.25], ["Sn", "4c", 0, 0.6932, 0.25], ["H", "8e", 0.1516, 0, 0]], "relaxed_in": "r²SCAN", "starting_structure": "a measured one from the Crystallography Open Database"}, "ground_state": {"method": "r²SCAN", "program": "dft", "energy_above_hull_meV_per_atom": 0, "magnetic_order": "none"}, "notes_on_the_results": {"notes": ["The zone's boundary is listed only where a wave doubles the cell. The softest mode there has 65% of its kinetic energy on Ca and 35% on Sn. Ca moves furthest.", "The remaining notes are on the crystal's structure and ground state.", "In r²SCAN, a gap as narrow as this crystal's is often half the real one, or less."]}, "run_times": {"this_property": ["r²SCAN single point (12 atoms, 256 k-points): 32 s on 4 vCPUs (AMD EPYC).", "r²SCAN single point, 48 runs: from 18 s (12 atoms, 256 k-points) to 70 s (24 atoms, 128 k-points) on 16 vCPUs (AMD EPYC), summing to 29 min.", "r²SCAN DFPT permittivity and Born charges with their ground state (12 atoms, 175 k-points, further k-points of its own for the field's response): 58 s on 16 vCPUs (AMD EPYC).", "phonopy, phonon spectrum and thermal properties from given force constants (12 atoms): 3 s on 4 vCPUs (AMD EPYC).", "phonopy, phonon density of states from given force constants (12 atoms): 3 s on 4 vCPUs (AMD EPYC).", "phonopy, phonon dispersion from given force constants (12 atoms): 2 s on 4 vCPUs (AMD EPYC).", "Together these used 8.2 vCPU-hours."]}}